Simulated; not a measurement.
{"formula": "Er3Cu4Sn4", "space_group": "Immm", "property": "relaxed structure and formation energy", "method": {"name": "r²SCAN", "program": "our DFT code", "known_error": "On compounds of trivalent lanthanides with 4f in the core in our tests, it missed measured volumes by 1.5% and five formation enthalpies by 0.1 eV per atom on average. Its competing phases and elements may have used any of our builds. Put on one zero, their energies agreed within 0.13 meV per atom in nine of ten, but about one magnetic run in fifty ended in another state."}, "notes": ["A learned potential took the relaxation's first steps, and DFT finished it. No distortion of lower symmetry was looked for, except any that an order of spins or orbitals brings, so the crystal may be unstable against one.", "The values with spin–orbit coupling rest on a further run, with no atom moved. All the others leave it out. The coupling's change in the states at the Fermi level is from a coarse mesh of k-points, which in our tests left it up to 0.06 per eV per atom off.", "The hull is built from a list of measured and predicted phases of these elements, in the same method. Most of those were relaxed by a learned potential and then loosely by DFT, which in a few left the potential's cell as it was.", "The states at the Fermi level are averaged over about 0.1 eV.", "A label such as Er1 counts that element's sites, in the structure's order.", "Er is calculated as trivalent, with its 4f electrons held in the core, so their moment and levels are left out. Its PAW file is pslibrary's, regenerated with an added f projector that was set by agreement with VASP.", "Holding 4f in the core leaves false steps in formation energy from one lanthanide to the next. The energy above the hull mostly cancels these steps. r²SCAN puts grey tin, the reference for Sn, about 0.1 eV per atom too far below white tin, the metal (against the real difference in Mehl et al., arXiv:2010.07168). So a metal's formation energy can be about 0.1 eV too high for each Sn atom, as our fit to measured intermetallics also finds, with a wide scatter. That changes its energy above the hull only where elemental Sn is a competing phase. A frozen 4f shell overstates the lanthanides' contraction.", "Its values with spin–orbit coupling are our DFT code's without it, plus the changes that VASP finds in r²SCAN, since our DFT code can't add it with our PAW files that hold 4f electrons in the core."], "values": {"formation_energy_eV_per_atom": -0.543, "energy_above_hull_meV_per_atom": 18, "band_gap_eV": 0.0, "states_at_fermi_level_per_eV_per_atom": 0.19, "unenhanced_sommerfeld_coefficient_mJ_per_K2_per_mol_of_atoms": 0.45, "density_g_per_cm3": 9.25, "volume_Å3_per_atom": 20.09, "magnetic_order_without_4f_moments": "none", "formation_energy_with_spin_orbit_eV_per_atom": -0.541, "band_gap_with_spin_orbit_eV": 0.0, "states_at_fermi_level_with_spin_orbit_per_eV_per_atom": 0.19, "dimensions_of_bonding": 3, "is_polar": false, "nearest_neighbours_Å": {"Cu–Cu": 2.59, "Cu–Sn": 2.6, "Er–Sn": 3.01}, "neighbours": {"Er1": "6 Sn (4 at 3.01 and 2 at 3.14 Å)", "Er2": "6 Sn (2 at 3.13 and 4 at 3.24 Å), 6 Cu (4 at 3.13 and 2 at 3.15 Å) and 1 Er at 3.82 Å [2 more Sn at 3.66 Å]", "Cu": "1 Cu at 2.59 Å, 4 Sn (1 at 2.60, 2 at 2.64 and 1 at 2.70 Å) and 3 Er (2 at 3.13 and 1 at 3.15 Å)", "Sn1": "2 Cu at 2.60 Å, 1 Sn at 2.80 Å and 6 Er (2 at 3.01 and 4 at 3.24 Å)", "Sn2": "6 Cu (4 at 2.64 and 2 at 2.70 Å) and 3 Er (2 at 3.13 and 1 at 3.14 Å) [2 more Er at 3.66 Å]"}, "lowest_mixture_of_other_formulas": [{"formula": "ErCuSn", "space_group": "F-43m", "share_of_atoms": 0.818, "formation_energy_eV_per_atom": -0.685, "structure_is_by_analogy": true}, {"formula": "Cu", "share_of_atoms": 0.091}, {"formula": "Sn", "share_of_atoms": 0.091}], "energy_above_that_mixture_meV_per_atom": 18}, "structure": {"cell": {"a": 4.412, "b": 6.894, "c": 14.533}, "sites": [["Er", "2a", 0, 0, 0], ["Er", "4j", 0.5, 0, 0.3686], ["Cu", "8l", 0, 0.3119, 0.3288], ["Sn", "4h", 0, 0.2032, 0.5], ["Sn", "4i", 0, 0, 0.2162]], "relaxed_in": "r²SCAN", "before_relaxation": {"source": "a calculated one from the Materials Project", "space_group": "Immm", "cell": {"a": 4.461, "b": 6.934, "c": 14.627}, "sites": [["Er", "2a", 0, 0, 0], ["Er", "4j", 0.5, 0, 0.3689], ["Cu", "8l", 0, 0.3111, 0.328], ["Sn", "4h", 0, 0.2035, 0.5], ["Sn", "4i", 0, 0, 0.2157]]}}, "notes_on_the_results": {"notes": ["The formation energy is relative to hcp Er (taken without spin, though weak 5d moments would lower that metal by about 20 meV per atom in r²SCAN with 4f frozen), fcc Cu and grey Sn.", "Another structure of this formula, one from the Materials Project in space group C2/m, lies 1 meV per atom below the crystal, which counts as a tie, and has nearly the same volume.", "The relaxed crystal is itself among the listed phases, one from the Materials Project, and the Materials Project or the COD lists a sample in its space group.", "No lower state came from starting with parallel spins."]}, "run_times": {"relaxation_and_ground_state": ["Our DFT code, r²SCAN single point, 5 runs (11 atoms): from 8 s (135 k-points, light settings) to 29 s (432 k-points) on 4 vCPUs (AMD EPYC), summing to 93 s.", "Our DFT code, r²SCAN relaxation (11 atoms, 200 k-points, 5 steps): 13 s on 16 vCPUs (AMD EPYC).", "Our DFT code, r²SCAN single point with band energies (11 atoms, 192 k-points, bands at 171 k-points): 16 s on 16 vCPUs (AMD EPYC)."]}}